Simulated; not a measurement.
{"formula": "TaNbMo2", "space_group": "P4/mmm", "property": "relaxed structure and formation energy", "method": {"name": "r²SCAN", "program": "dft", "known_error": "On alloys and other crystals with few anions or none in our tests, it missed measured formation enthalpies by 0.05 eV per atom and volumes by 1.5% on average. Its competing phases and elements may have used one too. Put on one zero, their energies agreed within 0.13 meV per atom in nine of ten, but about one magnetic run in fifty ended in another state."}, "notes": ["A learned potential took the relaxation's first steps, and DFT finished it. No distortion of lower symmetry was looked for, except any that an order of spins or orbitals brings, so the crystal may be unstable against one.", "The values with spin–orbit coupling rest on a further run, with no atom moved. All the others leave it out.", "The hull is built from a list of measured and predicted phases of these elements, in the same method. Most of those were relaxed by a learned potential and then loosely by DFT, which in a few left the potential's cell as it was.", "In our tests the cohesive energies of 22 transition metals missed by 0.4 eV per atom on average, and a compound carries its elements' errors in proportion.", "The states at the Fermi level are averaged over about 0.1 eV.", "The formation energy is relative to bcc Ta, bcc Nb and bcc Mo.", "Our list of phases has no other structure of this formula, so none was compared."], "structure": {"cell": {"a": 3.216, "c": 6.439}, "sites": [["Ta", "1a", 0, 0, 0], ["Nb", "1b", 0, 0, 0.5], ["Mo", "2h", 0.5, 0.5, 0.2503]], "relaxed_in": "r²SCAN", "before_relaxation": {"source": "a calculated one from the Open Quantum Materials Database", "space_group": "P4/mmm", "cell": {"a": 3.229, "c": 6.463}, "sites": [["Ta", "1a", 0, 0, 0], ["Nb", "1b", 0, 0, 0.5], ["Mo", "2h", 0.5, 0.5, 0.25]]}}, "values": {"formation_energy_eV_per_atom": -0.165, "energy_above_hull_meV_per_atom": 1, "cohesive_energy_eV_per_atom": 6.58, "band_gap_eV": 0.0, "states_at_fermi_level_per_eV_per_atom": 0.55, "unenhanced_sommerfeld_coefficient_mJ_per_K2_per_mol_of_atoms": 1.3, "density_g_per_cm3": 11.61, "volume_Å3_per_atom": 16.65, "magnetic_order": "none", "formation_energy_with_spin_orbit_eV_per_atom": -0.168, "band_gap_with_spin_orbit_eV": 0.0, "states_at_fermi_level_with_spin_orbit_per_eV_per_atom": 0.55, "dimensions_of_bonding": 3, "is_polar": false, "nearest_neighbours_Å": {"Nb–Mo": 2.78, "Ta–Mo": 2.79}, "neighbours": {"Ta": "8 Mo at 2.79 Å, 4 Ta at 3.22 Å and 2 Nb at 3.22 Å", "Nb": "8 Mo at 2.78 Å, 4 Nb at 3.22 Å and 2 Ta at 3.22 Å", "Mo": "4 Nb at 2.78 Å, 4 Ta at 2.79 Å and 6 Mo (1 at 3.21 and 5 at 3.22 Å)"}, "lowest_mixture_of_other_formulas": [{"formula": "Ta2Nb3Mo4", "space_group": "P-3m1", "share_of_atoms": 0.482, "formation_energy_eV_per_atom": -0.156, "structure_is_by_analogy": true}, {"formula": "Ta2Mo3", "space_group": "I4/mmm", "share_of_atoms": 0.357, "formation_energy_eV_per_atom": -0.199, "structure_is_from": "Alexandria"}, {"formula": "Nb5Mo4", "space_group": "P-3m1", "share_of_atoms": 0.161, "formation_energy_eV_per_atom": -0.125, "structure_is_by_analogy": true}], "energy_above_that_mixture_meV_per_atom": 1}, "notes_on_the_results": {"notes": ["The relaxed crystal is itself among the listed phases, one from OQMD.", "No lower state came from starting with parallel spins."]}, "run_times": {"relaxation_and_ground_state": ["The learned potential PET-MAD, first guess at the structure, which DFT may not use (4 atoms): 14 s on 4 vCPUs (Intel Xeon).", "r²SCAN single point, 4 runs (4 atoms): from 6 s (486 k-points, light settings) to 7 s (486 k-points, spin-polarised, light settings) on 4 vCPUs (AMD EPYC), summing to 26 s.", "r²SCAN relaxation (4 atoms, 512 k-points, 6 steps): 13 s on 4 vCPUs (AMD EPYC).", "r²SCAN relaxation (4 atoms, 3,150 k-points, 5 steps): 11 s on 16 vCPUs (AMD EPYC).", "r²SCAN single point with band energies (4 atoms, 648 k-points, bands at 277 k-points): 12 s on 4 vCPUs (AMD EPYC).", "r²SCAN single point with density of states (4 atoms, 1,944 k-points): 9 s on 4 vCPUs (AMD EPYC).", "r²SCAN+SOC single point with density of states (4 atoms, 1,944 k-points): 12 s on 16 vCPUs (AMD EPYC).", "Together these used 11 vCPU-minutes."]}}